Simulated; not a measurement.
{"formula": "Al", "space_group": "P6_3/mmc", "property": "plasma frequency and Fermi velocity", "method": {"name": "r²SCAN", "program": "The DFT code and BoltzTraP2 26.3.1", "known_error": "In our tests on 28 metals, its plasma frequencies missed the measured ones by 13% in the median and were mostly too high, most of all in the magnets Fe and FeSn, at 1.7 and 2.6 times the measured."}, "notes": ["BoltzTraP2 interpolated the bands from 448 irreducible k-points. The sums over the Fermi surface are at 300 K, without spin–orbit coupling. The plasma frequency is Drude's, unscreened. All electrons are taken to have one mean free path λ, which isn't calculated. Correlations that make electrons heavier are left out."], "caution": "The crystal's structure or ground state is in some doubt; see the notes after the results.", "values": {"plasma_frequency_eV": 12.71, "rms_fermi_velocity_1e5_m_per_s": 16.1, "resistivity_times_mean_free_path_1e-16_ohm_m2": 5.01, "lowest_plasma_frequency_eV": 12.29, "highest_plasma_frequency_eV": 13.53, "resistivity_times_mean_free_path_along_best_axis_1e-16_ohm_m2": 4.45, "resistivity_times_mean_free_path_along_worst_axis_1e-16_ohm_m2": 5.35}, "measured": ["Measured on Al (Fm-3m): plasma energy 15.1 eV (Drude plasma energy).", "Measured on Al (Fm-3m): plasma energy 12.5 eV (Drude fit to optical data).", "Measured on Al (Fm-3m): plasma energy 15 eV.", "Measured on Al (Fm-3m): product of resistivity and mean free path 7.6 10⁻¹⁶ Ω m² (single crystal, by Fuchs' model, residual resistivity against thickness)."], "structure": {"cell": {"a": 2.818, "c": 4.658}, "sites": [["Al", "2c", "1/3", "2/3", 0.25]], "relaxed_in": "r²SCAN", "starting_structure": "a calculated one from the Materials Cloud three-dimensional crystals database, as copied in the data set Massive Atomic Diversity"}, "ground_state": {"method": "r²SCAN", "program": "dft", "energy_above_hull_meV_per_atom": 39, "magnetic_order": "none"}, "notes_on_the_results": {"notes": ["The plasma frequency is 12.29 eV in the ab plane and 13.53 along c, with a root mean square of 12.71.", "The resistivity times λ is 5.35 × 10⁻¹⁶ Ω m² in the ab plane and 4.45 along c, with a harmonic mean of 5.01.", "The remaining notes are on the crystal's structure and ground state.", "Another structure of this formula, a measured one (COD 9012002) in space group Fm-3m, lies 38 meV per atom below the crystal."]}, "run_times": {"this_property": ["r²SCAN single point with band energies, 3 runs (2 atoms, 1,764 k-points): from 1 s (bands at 180 k-points) to 3 s (bands at 320 k-points) on 4 vCPUs, summing to 6 s.", "BoltzTraP2, band interpolation and Boltzmann transport, 2 runs (2 atoms, 4 bands): 11 s (180 irreducible k-points) and 13 s (448 irreducible k-points) on 4 vCPUs (AMD EPYC).", "Together these used 2.0 vCPU-minutes."]}}